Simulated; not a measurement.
{"formula": "MnTa2Se6", "space_group": "C2/m", "property": "surface energy and work function", "of": {"face": "(2 0 -1)", "termination": "Se, with 2 Se at 0.24 Å beneath it as cut"}, "method": {"name": "r²SCAN+rVV10 on a slab", "program": "dft", "known_error": "In our r²SCAN tests on four faces of Fe and Ni, work functions were 0.25 to 1.0 eV too low, and Fe's mean surface energy matched measurement; other magnets' are untested."}, "notes": ["The slab was started in the crystal's magnetic order, and no other was tried at the face.", "The surface stress is rough: in our test on one face of a metal, it went from 0.8 to 1.9 N/m with the mesh and the thickness.", "Layers, chains or molecules can stay where the learned potential left them, with forces under the limit, so the outer atoms' moves are unsure.", "The moments are sizes, for each element's outermost atoms, however deep those lie. Each is within a sphere whose radius is about 0.4 of its atom's shortest bond, so a change in that bond at the face changes the value by that alone.", "The cut breaks no bond between nearest neighbours.", "The slab is bare and stoichiometric. A learned potential (PET-OMat) chose its cut and starting positions, from which r²SCAN+rVV10 relaxed it. A reconstruction may have been missed, and no other thickness was tried.", "The values leave out spin–orbit coupling.", "The remaining notes are on the crystal's structure and ground state.", "Without a U, r²SCAN+rVV10 can turn an insulating sulfide or selenide with moments into a metal, as r²SCAN did GaV₄S₈ in our tests, though most such metals had no gap in HSE06 either.", "r²SCAN+rVV10 can give a metal moments that are too large, or that the real one lacks, and can choose the wrong order."], "caution": "The crystal's structure or ground state is in some doubt; see the notes after the results.", "values": {"surface_energy_J_per_m2": 0.2, "cleavage_energy_meV_per_A2": 25.4, "work_function_eV": 5.16, "tensile_surface_stress_averaged_over_directions_N_per_m": 0.0, "outer_atoms_move_out_from_slab_middle_A": {"Se": 0.0}, "moment_within_spheres_of_topmost_atoms_μB": {"Mn": 3.37}, "their_moment_within_spheres_in_the_crystal_μB": {"Mn": 3.39}}, "structure": {"cell": {"a": 13.77, "b": 3.522, "c": 8.551, "beta": 107.68}, "sites": [["Mn", "2a", 0, 0, 0], ["Ta", "4i", 0.3281, 0, 0.6508], ["Se", "4i", 0.132, 0, 0.5432], ["Se", "4i", 0.1893, 0, 0.1365], ["Se", "4i", 0.4772, 0, 0.1928]], "relaxed_in": "r²SCAN+rVV10", "starting_structure": "a calculated one from the Alexandria database", "slab": {"atoms": 18, "thickness_A": 12.2, "surface_cell": {"a": 3.52, "b": 9.37, "gamma": 79.2}}}, "ground_state": {"method": "r²SCAN+rVV10", "program": "dft", "energy_above_hull_meV_per_atom": 30, "magnetic_order": "ferromagnetic", "kind_of_order_is_decided_in_this_method": false}, "notes_on_the_results": {"notes": ["The remaining notes are on the crystal's structure and ground state.", "The magnetic order is undecided, since the lowest states are too close to rank with confidence."]}, "run_times": {"this_property": ["The learned potential PET-OMat, first guess at the structure, which DFT may not use (9 atoms): 10 s on 4 vCPUs (AMD EPYC).", "The learned potential PET-OMat, screening and relaxations of candidate slabs, 3 runs (at most 96 atoms): from 1.8 min (1 face) to 5.4 min (15 faces) on 16 vCPUs, summing to 9.8 min.", "r²SCAN+rVV10 relaxation in a fixed cell, 3 runs (spin-polarised, cell with vacuum): from 84 s (18 atoms, 44 k-points, 4 steps) to 4.1 min (36 atoms, 33 k-points, 14 steps) on 16 vCPUs, summing to 8.6 min.", "r²SCAN+rVV10 single point, 6 runs (spin-polarised): from 42 s (9 atoms, 1,056 k-points) to 2.4 min (9 atoms, 1,216 k-points) on 16 vCPUs, summing to 7.6 min.", "Together these used 7.0 vCPU-hours.", "These runs were for 3 cuts of its faces together."]}}